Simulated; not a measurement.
{"formula": "Rb2Zn2F7", "space_group": "Cmmm", "property": "Bader charges", "method": {"name": "r²SCAN, with Bader's analysis of the density", "program": "our DFT code", "known_error": "In our tests on over 100 crystals, our DFT code's and VASP's mean charges of an element differed by 0.01 e in the median, and by about 0.3 e at most, in perchlorates, where our DFT code's match a calculation with all the electrons."}, "notes": ["Sites are numbered by element in the order of the structure's list, and are given only where an element's atoms differ by 0.05 e or more.", "A Bader charge is not an oxidation state: in a salt it's usually smaller, and in an alloy it also counts how the atoms share the space.", "Our own script averages the atoms' charges, and gives any maximum of the density on a bond between two like atoms of a non-metal or metalloid to those atoms.", "Electrons between the atoms, as in an electride, count as an atom's unless the density has a maximum there.", "The remaining notes are on the crystal's structure and ground state.", "Without a U, r²SCAN can turn an insulating oxide or halide with moments into a metal.", "r²SCAN can give a metal moments that are too large, or that the real one lacks, and can choose the wrong order."], "structure": {"cell": {"a": 7.583, "b": 12.432, "c": 3.791}, "sites": [["Rb", "4i", 0, 0.2688, 0], ["Zn", "4h", 0.2409, 0, 0.5], ["F", "2c", 0.5, 0, 0.5], ["F", "4g", 0.1948, 0, 0], ["F", "8q", 0.2149, 0.1482, 0.5]], "relaxed_in": "r²SCAN", "starting_structure": "a calculated one from the Alexandria database"}, "values": {"mean_charges_e": {"Rb": 0.92, "Zn": 1.62, "F": -0.73}, "charges_of_unlike_sites_e": {"F1": -0.8, "F2": -0.7, "F3": -0.72}, "mean_basin_volumes_Å3": {"Rb": 25.9, "Zn": 9.3, "F": 15.5}}, "ground_state": {"method": "r²SCAN", "program": "our DFT code", "energy_above_hull_meV_per_atom": 68, "magnetic_order": "antiferromagnetic"}, "run_times": {"this_property": ["Our DFT code, r²SCAN single point with Bader charges (22 atoms, 240 k-points, spin-polarised): 41 s on 16 vCPUs (Intel Xeon)."]}}